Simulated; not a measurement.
{"formula": "ScTiAu4", "space_group": "P4/mmm", "property": "magnetic moments under pressure", "method": {"name": "r²SCAN, from cells of slightly less and more volume with the shape and atoms relaxed, at 0 K", "program": "dft", "known_error": "In our tests of r²SCAN on three strongly magnetic metals, the net moment's fall with pressure was within 12% of the measured one in two of them, but three times too small in YFe₂, and in 29 crystals whose d ln m/d ln V was 1 or more, another meta-GGA found no magnetic order in half, and typically differed by a factor of two in the rest."}, "notes": ["The values leave out spin–orbit coupling.", "The remaining notes are on the crystal's structure and ground state.", "r²SCAN can give a metal moments that are too large, or that the real one lacks, and can choose the wrong order."], "caution": "The crystal's structure or ground state is in some doubt; see the notes after the results.", "structure": {"cell": {"a": 3.484, "c": 8.674}, "sites": [["Sc", "1a", 0, 0, 0], ["Ti", "1d", 0.5, 0.5, 0.5], ["Au", "2g", 0, 0, 0.3393], ["Au", "2h", 0.5, 0.5, 0.1678]], "relaxed_in": "r²SCAN", "starting_structure": "a calculated one from the Alexandria database"}, "values": {"log_moment_slope_with_log_volume": 2.51, "hydrostatic_bulk_modulus_GPa": 146}, "ground_state": {"method": "r²SCAN", "program": "dft", "energy_above_hull_meV_per_atom": 6, "magnetic_order": "antiferromagnetic", "kind_of_order_is_decided_in_this_method": false}, "notes_on_the_results": {"notes": ["With 2% less and more volume (steps of 0.02 in ln V), and the shape and atoms relaxed, in the same magnetic order, the pressure changes by +3.07 and −2.76 GPa, which is a bulk modulus of 146 GPa. Each 1% of volume changes a by 0.38% and c by 0.25%.", "The integral of the spin density's size, which is 0.13 μB per atom, changes by −4.91% when squeezed and by +5.13% when stretched, so d ln m/d ln V is 2.51.", "The remaining notes are on the crystal's structure and ground state.", "The magnetic order is undecided, since the lowest states are too close to rank with confidence."]}, "run_times": {"this_property": ["r²SCAN relaxation in a fixed cell, 5 runs (12 atoms, 392 k-points, spin-polarised): from 23 s (1 step) to 41 s (3 steps) on 16 vCPUs (AMD EPYC), summing to 2.6 min."]}}